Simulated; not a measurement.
{"material": "amorphous As₂₃Se₆₁Te₁₆", "nominal_atomic_percent": {"As": 23.0, "Se": 61.0, "Te": 16.0}, "how_its_cells_were_made": "A learned potential (a NEP) cooled 6 melts of about 100 atoms (starting temperature 1200 K) at 0.7 K/ps, under 0.3 GPa, and another, PET-MAD, annealed them. VASP, in r²SCAN+rVV10 without spin, then relaxed each glass's atoms and volume at 0 K. The melts were cooled under a load, which was chosen to bring six trial glasses near their measured densities. So fast a quench leaves more disorder than a real glass has, and the composition may really crystallise or unmix.", "cells": 6, "density": {"method": "The volume that VASP's r²SCAN+rVV10 gave after the learned potential's quench.", "known_error": "It was about 4% under the measured density in 32 chalcogenide glasses and films.", "g_per_cm3": 4.64}, "thermal_conductivity": {"method": "Calculated by the harmonic theory of Allen and Feldman, in r²SCAN+rVV10 without spin, by our plane-wave PAW DFT code. That relaxed each cell's atoms again at its volume, to 0.003 eV/Å, and found its force constants by perturbation theory, at 300 eV and Γ. They were interpolated to 4×4×4 wavevectors, with the long-ranged forces of the Born charges. Those forces are left out in cell 6, where the filled and empty levels at that k-point, which may be a defect's, lie within 0.5 eV, and the levels there are smeared by 0.05 eV. A mode's diffusivity sums its couplings to the others by the heat flux, and we gave that sum's delta function a Gaussian's standard deviation of 0.32 to 0.35 meV, which is four spacings of the lower half of the modes. The modes have Bose–Einstein statistics, and the structure is frozen at every temperature. Anharmonicity, the long free paths of sound waves, any electrons' heat and a film's interfaces are left out.", "known_error": "It usually reads low, and it failed its check on changes. For about 35 chalcogenide glasses and films at room temperature, it gave a median of about 0.75 of the measured value, and 0.6 to 1.15 for eight in ten. Most bulk selenides read about 0.7, as did Ge₂Sb₂Te₅, the best-measured film, while one laboratory's films and two Te-rich glasses mostly read high. It followed the changes among bulk Ge–Ga–Se glasses, but among like tellurides it did worse than assuming none. Other temperatures are unchecked, and many such glasses soften or crystallise below 600 K.", "numerical_tests": "In tests on about ten chalcogenide cells, another k-point moved the value at 300 K by up to 4%, and the recommended 500 eV by about 1% at most. Leaving out the Born charges' forces lowered it by 2 to 6%. VASP's force constants, with our own sum, gave 7% more in one cell. Twice the atoms moved GeSe₂'s by −1 ± 3%.", "cautions": ["Some of these results are doubtful; see the notes after them."], "at_300_k_w_per_m_k": 0.143, "its_standard_error_over_the_cells": 0.003, "by_cell_at_300_k_w_per_m_k": {"1": 0.139, "2": 0.133, "3": 0.138, "4": 0.149, "5": 0.152, "6": 0.15}, "thermal_diffusivity_at_300_k_mm2_per_s": 0.111, "by_temperature_w_per_m_k": {"100 K": 0.133, "150 K": 0.139, "200 K": 0.141, "250 K": 0.143, "300 K": 0.143, "400 K": 0.144, "500 K": 0.145, "600 K": 0.145}, "notes_on_the_results": {"cautions": ["In cell 6, some interpolated modes away from Γ are imaginary, and are left out."]}}, "minimum_thermal_conductivity": {"method": "Cahill and Pohl's formula, for comparison, with the speeds of sound from Voigt's averages of VASP's r²SCAN+rVV10 elastic constants. For those a learned potential proposed how the ions follow a strain.", "known_error": "It reads high. For about 35 chalcogenides, the value at 300 K was a median 1.3 times the measured one, and 1.1 to 2.1 for eight in ten. Such cells' Young's moduli average about 14% under the measured ones, so the speeds are probably a little low.", "longitudinal_and_transverse_speeds_km_per_s": [2.1, 1.11], "at_300_k_w_per_m_k": 0.24, "at_high_temperature_w_per_m_k": 0.25}, "thermodynamics": {"method": "Our harmonic sums over the same r²SCAN+rVV10 modes of our DFT code, at constant volume.", "known_error": "They weren't checked against measurements. They leave out anharmonicity, expansion, the glass transition and the configurational entropy.", "heat_capacity_j_per_g_k": {"100 K": 0.214, "150 K": 0.249, "200 K": 0.265, "250 K": 0.273, "300 K": 0.278, "400 K": 0.284, "500 K": 0.286, "600 K": 0.287}, "vibrational_entropy_at_300_k_j_per_k_and_mole_of_atoms": 44.4, "zero_point_energy_mev_per_atom": 23.7}, "vibrations": {"method": "Our sums over the same harmonic r²SCAN+rVV10 modes and Allen–Feldman diffusivities of our DFT code, with the cells pooled. A participation ratio is 1 where all atoms share a mode's energy equally.", "known_error": "They weren't checked against measurements. In four cells of various glasses, VASP's wavenumbers agreed within about 5 cm⁻¹ (root mean square). So small a cell describes the lowest band poorly, and overstates a localised mode's participation ratio.", "columns": ["per cent of the modes", "their mean diffusivity in mm²/s", "per cent of the conductivity at 300 K", "their mean participation ratio at Γ", "per cent of the infrared intensity at Γ, by the Born charges of cells 1, 2, 3, 4 and 5"], "by_wavenumber_per_cm": {"0 to 20": [3.6, 0.413, 13.9, 0.41, 0.4], "20 to 40": [10.9, 0.262, 26.9, 0.49, 2.5], "40 to 60": [12.4, 0.188, 21.8, 0.47, 3.9], "60 to 80": [11.8, 0.138, 15.1, 0.44, 5.8], "80 to 100": [10.6, 0.1, 9.8, 0.39, 4.7], "100 to 120": [8.0, 0.065, 4.8, 0.3, 5.2], "120 to 140": [5.0, 0.032, 1.4, 0.17, 4.7], "140 to 160": [2.4, 0.014, 0.3, 0.08, 3.7], "160 to 180": [2.2, 0.01, 0.2, 0.05, 7.6], "180 to 200": [4.2, 0.019, 0.7, 0.09, 12.2], "200 to 220": [6.8, 0.027, 1.6, 0.13, 18.8], "220 to 240": [8.4, 0.024, 1.7, 0.15, 14.8], "240 to 260": [7.4, 0.019, 1.2, 0.13, 10.1], "260 to 280": [5.6, 0.013, 0.6, 0.1, 4.7], "280 to 300": [0.7, 0.003, 0.0, 0.04, 0.9]}}, "dielectric_response": {"method": "Perturbation theory in r²SCAN+rVV10 by our DFT code, on one shifted k-point, with the ions' part from the harmonic modes at Γ. One soft mode can dominate that part in a cell, so these are medians over cells 1, 2, 3, 4 and 5.", "known_error": "These weren't checked against measurements, and defect levels in a quenched cell's gap can inflate them. In 99 chalcogenide cells the electronic constant was a median 6% above that of a method in VASP, and the static one 9%. In cells 2, 4 and 5, the program warned that the k-points may be too few for this response.", "electronic_dielectric_constant": 9.67, "static_dielectric_constant": 14.2, "mean_born_charges_e": {"As": 1.81, "Se": -0.87, "Te": 0.77}}, "run_times": ["r²SCAN+rVV10 relaxation, perturbation theory with a field and Allen–Feldman sums in our DFT code, 5 runs (98 to 102 atoms): 1,018 to 1,709 s each on 16 vCPUs (AMD EPYC).", "r²SCAN+rVV10 relaxation, perturbation theory and Allen–Feldman sums in our DFT code (102 atoms): 2,973 s on 16 vCPUs (AMD EPYC)."]}